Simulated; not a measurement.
{"formula": "Mo2O5", "space_group": "Pmmn", "property": "phonon spectrum", "method": {"name": "harmonic phonons by finite displacements in r²SCAN+U+rVV10", "program": "The DFT code for the forces and phonopy 4.13 for the interpolation, with our own scripts for the force constants and sums", "known_error": "In our tests of r²SCAN on magnetic insulators, mostly with a U, the highest optical frequency at Γ, without any longitudinal shift, was typically 1% from the measured one and at worst 35% (17 crystals), and the entropy, which lacks the spins' part, up to 22% too low (4)."}, "notes": ["The force constants are from frozen waves at 8 distinct wavevectors, on a superlattice that is at least 7 Å across.", "The LO–TO splitting is from Born charges and ε∞ found by perturbation theory with PBEsol+U, on the crystal as relaxed in PBEsol+U, with a U of 4.38 eV on Mo, so the longitudinal modes and the highest frequency are less sure than the rest.", "The optical frequencies at Γ are without the shift of the longitudinal modes.", "On a superlattice under 10 Å across the displacements may be off by 5% or more, since it has few of the long waves on which they rest.", "The sums over the modes are given whether or not the crystal survives to each temperature, and leave out anharmonicity, thermal expansion and the spins' part.", "An instability between the calculated wavevectors could be missed, as could a weak one to a uniform strain.", "The Debye temperature is that of a Debye spectrum with the same mean frequency, and can lie far from the usual one, which rests on the sound waves.", "The dispersion's lines are in the reciprocal axes of the conventional cell, and run from Γ up to the wave that doubles the primitive cell. A point with * is interpolated, which is least sure for the lowest branches, and can make a real mode imaginary. At ζ = 0 the longitudinal modes have their shift for that direction. On a superlattice under 10 Å across, a low mode with * can be off by half or more, as one was in our test of HfVGe.", "Wavevectors q are in the reciprocal axes of the conventional cell.", "The remaining notes are on the crystal's structure and ground state.", "r²SCAN+U+rVV10 can choose the wrong magnetic order, or give one to a crystal that really has none.", "A U can give moments to a compound with one d electron that really has none, as it does the metal SrVO₃, and VO₂, whose ions really pair."], "caution": "The crystal's structure or ground state is in some doubt; see the notes after the results.", "values": {"has_imaginary_modes": false, "highest_frequency_cm-1": 1043, "optical_frequencies_at_gamma_cm-1": [40, 72, 112, 126, 153, 166, 182, 183, 198, 206, 234, 258, 270, 276, 282, 305, 313, 314, 317, 328, 329, 331, 358, 389, 405, 508, 508, 520, 521, 526, 618, 620, 620, 803, 861, 875, 878, 886, 891], "highest_longitudinal_frequency_at_gamma_cm-1": 1029, "frequencies_at_zone_boundary_cm-1": {"q = (0, 1/2, 0)": [28, 28, 44, 44, 95, 95, 135, 135, 158, 158, 192, 192, 228, 228, 266, 266, 282, 282, 312, 312, 314, 314, 325, 325, 351, 351, 394, 394, 514, 514, 524, 524, 610, 610, 620, 620, 858, 858, 881, 881, 891, 891], "q = (0, 0, 1/2)": [70, 89, 110, 117, 121, 155, 162, 174, 182, 191, 226, 232, 234, 237, 251, 257, 266, 272, 273, 288, 301, 317, 338, 370, 375, 388, 396, 401, 496, 504, 506, 515, 522, 576, 609, 609, 772, 781, 1006, 1010, 1025, 1043], "q = (0, 1/2, 1/2)": [87, 87, 114, 114, 138, 138, 176, 176, 178, 178, 221, 221, 229, 229, 253, 253, 270, 270, 294, 294, 312, 312, 343, 343, 385, 385, 396, 396, 500, 500, 519, 519, 548, 548, 609, 609, 776, 776, 1008, 1008, 1033, 1033], "q = (1/2, 0, 1/2)": [92, 92, 115, 115, 147, 147, 151, 151, 178, 178, 199, 199, 212, 212, 266, 266, 313, 313, 333, 333, 337, 337, 380, 380, 387, 387, 399, 399, 446, 446, 478, 478, 649, 649, 683, 683, 773, 773, 1002, 1002, 1002, 1002], "q = (1/2, 1/2, 1/2)": [93, 93, 114, 114, 141, 141, 149, 149, 176, 176, 205, 205, 227, 227, 269, 269, 286, 286, 333, 333, 348, 348, 382, 382, 387, 387, 395, 395, 460, 460, 466, 466, 650, 650, 682, 682, 773, 773, 1002, 1002, 1002, 1002], "q = (1/2, 1/2, 0)": [105, 105, 116, 116, 139, 139, 190, 190, 198, 198, 228, 228, 235, 235, 266, 266, 283, 283, 312, 312, 314, 314, 343, 343, 391, 391, 414, 414, 470, 470, 471, 471, 666, 666, 720, 720, 816, 816, 874, 874, 874, 874], "q = (1/2, 0, 0)": [105, 105, 126, 126, 141, 141, 174, 174, 203, 203, 227, 227, 236, 236, 255, 255, 291, 291, 312, 312, 314, 314, 362, 362, 377, 377, 417, 417, 451, 451, 485, 485, 665, 665, 721, 721, 816, 816, 874, 874, 874, 874]}, "dispersion_cm-1": {"(ζ, 0, 0)": {"ζ = 0": [0, 0, 0, 40, 72, 112, 126, 153, 166, 181, 195, 198, 206, 234, 258, 270, 276, 283, 313, 314, 317, 320, 328, 329, 331, 358, 389, 405, 508, 508, 520, 521, 618, 620, 620, 710, 803, 861, 875, 878, 886, 891], "ζ = 1/4*": [58, 63, 97, 112, 135, 147, 156, 160, 197, 201, 207, 210, 215, 231, 258, 260, 286, 302, 313, 315, 318, 324, 342, 343, 347, 353, 394, 415, 469, 480, 492, 538, 608, 648, 684, 721, 804, 843, 873, 875, 881, 882], "ζ = 1/2": [105, 105, 126, 126, 141, 141, 174, 174, 203, 203, 227, 227, 236, 236, 255, 255, 291, 291, 312, 312, 314, 314, 362, 362, 377, 377, 417, 417, 451, 451, 485, 485, 665, 665, 721, 721, 816, 816, 874, 874, 874, 874]}, "(0, ζ, 0)": {"ζ = 0": [0, 0, 0, 40, 72, 112, 126, 153, 166, 181, 183, 198, 206, 234, 258, 276, 283, 284, 305, 313, 314, 317, 328, 329, 331, 358, 389, 405, 508, 520, 521, 526, 594, 618, 620, 620, 852, 861, 875, 886, 887, 891], "ζ = 1/4*": [15, 22, 37, 51, 64, 119, 120, 154, 161, 164, 186, 196, 218, 233, 260, 273, 282, 283, 307, 313, 315, 316, 325, 327, 340, 357, 390, 401, 510, 518, 521, 526, 600, 616, 620, 620, 855, 861, 877, 884, 889, 891], "ζ = 1/2": [28, 28, 44, 44, 95, 95, 135, 135, 158, 158, 192, 192, 228, 228, 266, 266, 282, 282, 312, 312, 314, 314, 325, 325, 351, 351, 394, 394, 514, 514, 524, 524, 610, 610, 620, 620, 858, 858, 881, 881, 891, 891]}, "(0, 0, ζ)": {"ζ = 0": [0, 0, 0, 40, 72, 112, 126, 153, 166, 183, 184, 198, 206, 234, 258, 270, 276, 283, 305, 313, 314, 317, 328, 329, 332, 358, 405, 427, 508, 508, 520, 521, 526, 619, 620, 620, 803, 861, 878, 886, 891, 1029], "ζ = 1/4*": [52, 60, 82, 108, 112, 133, 151, 155, 165, 180, 200, 217, 218, 228, 261, 261, 261, 275, 290, 297, 311, 314, 332, 349, 371, 371, 402, 413, 498, 511, 513, 518, 524, 591, 615, 615, 785, 803, 951, 956, 977, 1036], "ζ = 1/2": [70, 89, 110, 117, 121, 155, 162, 174, 182, 191, 226, 232, 234, 237, 251, 257, 266, 272, 273, 288, 301, 317, 338, 370, 375, 388, 396, 401, 496, 504, 506, 515, 522, 576, 609, 609, 772, 781, 1006, 1010, 1025, 1043]}}, "density_of_states": {"bin_width_cm-1": 100, "percent_of_modes": [4, 20, 19, 21, 9, 5, 7, 4, 4, 6, 2]}, "mean_frequency_cm-1": 399, "mean_frequency_by_element_cm-1": {"Mo": 270, "O": 450}, "debye_temperature_of_the_mean_frequency_K": 765, "widest_gap_cm-1": 47, "branch_groups": [{"branches": 28, "range_cm-1": [0, 427], "kinetic_energy_percent": {"O": 62, "Mo": 38}}, {"branches": 8, "range_cm-1": [446, 725], "kinetic_energy_percent": {"O": 92}}, {"branches": 2, "range_cm-1": [772, 861], "kinetic_energy_percent": {"O": 92}}, {"branches": 4, "range_cm-1": [873, 1043], "kinetic_energy_percent": {"O": 89, "Mo": 11}}], "zero_point_energy_meV_per_atom": 74.1, "vibrational_free_energy_meV_per_atom": {"50 K": 74, "100 K": 73, "200 K": 65, "298 K": 49, "600 K": -32, "1000 K": -194}, "vibrational_entropy_J_per_K_mol_atoms": {"50 K": 0.9, "100 K": 4.1, "200 K": 11.7, "298 K": 18.2, "600 K": 32.7, "1000 K": 44.6}, "isochoric_heat_capacity_J_per_K_mol_atoms": {"50 K": 2.4, "100 K": 7.4, "200 K": 14.4, "298 K": 18.2, "600 K": 22.6, "1000 K": 24.0}, "isochoric_specific_heat_at_298_K_J_per_g_K": 0.469, "mean_on_site_force_constant_N_per_m": {"Mo": 628, "O": 255}, "rms_displacement_along_one_axis_at_298_K_Å": {"Mo": 0.062, "O": 0.091}, "rms_displacement_along_one_axis_at_0_K_Å": {"Mo": 0.032, "O": 0.059}, "rms_displacement_by_axis_at_298_K_Å": {"Mo": {"a": 0.058, "b": 0.058, "c": 0.069}, "O": {"a": 0.095, "b": 0.087, "c": 0.092}}}, "structure": {"origin_choice": 2, "cell": {"a": 3.867, "b": 12.201, "c": 4.031}, "sites": [["Mo", "4e", 0.25, 0.0984, 0.1066], ["O", "2a", 0.25, 0.25, 1.018], ["O", "4e", 0.25, 0.0972, 0.5287], ["O", "4e", 0.25, 0.5677, 0.9937]], "relaxed_in": "r²SCAN+U+rVV10 (U = 2.7 eV on Mo)", "starting_structure": "a calculated one from the Materials Project"}, "ground_state": {"method": "r²SCAN+U+rVV10", "program": "dft", "energy_above_hull_meV_per_atom": 63, "magnetic_order": "antiferromagnetic"}, "notes_on_the_results": {"notes": ["The zone's boundary is listed only where a wave doubles the cell. The softest mode there has 70% of its kinetic energy on Mo and 30% on O, and moves the atoms mostly along a. O moves furthest.", "The forces are those of its calculated antiferromagnetic order at 0 K.", "The remaining notes are on the crystal's structure and ground state.", "The crystal's strongest bonds, judged by their lengths, formed layers before its relaxation, and now form a three-dimensional network.", "A U works against bonds between atoms of Mo or W, and favours moments in their place. In this crystal, atoms of Mo or W have moments, and their polyhedra share edges or faces. Not all such neighbours really bond. But if these do, their moments, their couplings and the gap may be false, and a form with shorter bonds may be more stable. An oxide may also seem much more stable than it is: of 36 with such moments, the U lowered the energy above the hull in 28, and by over 100 meV per atom in 11.", "The gap in r²SCAN+U+rVV10 may be too narrow, but a U on Mo or W can also open a gap in a crystal that is really a metal."]}, "run_times": {"this_property": ["r²SCAN+U+rVV10 single point, 60 runs (spin-polarised): from 13 s (14 atoms, 128 k-points) to 52 s (28 atoms, 64 k-points) on 16 vCPUs (AMD EPYC), summing to 38 min.", "PBEsol+U single point, 4 runs (14 atoms, spin-polarised): from 8 s to 11 s (both of those: 50 k-points) on 4 vCPUs (AMD EPYC), summing to 36 s.", "PBEsol+U single point (14 atoms, 196 k-points, spin-polarised): 11 s on 16 vCPUs (AMD EPYC).", "PBEsol+U search for the lowest filling of the orbitals, 2 runs (14 atoms, 12 k-points, spin-polarised, light settings): 5 to 13 s each on 4 vCPUs (AMD EPYC).", "PBEsol+U relaxation (14 atoms, 50 k-points, spin-polarised, 7 steps): 10 s on 16 vCPUs (AMD EPYC).", "PBEsol+U single point with band energies, 3 runs (14 atoms, 196 k-points, spin-polarised): from 10 s (bands at 23 k-points) to 17 s (bands at 108 k-points) on 16 vCPUs (AMD EPYC), summing to 39 s.", "PBEsol+U DFPT permittivity and Born charges with their ground state (14 atoms, 120 k-points, further k-points of its own for the field's response, spin-polarised): 52 s on 16 vCPUs (AMD EPYC).", "phonopy, phonon spectrum and thermal properties from given force constants (14 atoms): 3 s on 4 vCPUs (AMD EPYC).", "phonopy, phonon density of states from given force constants (14 atoms): 3 s on 4 vCPUs (AMD EPYC).", "phonopy, phonon dispersion from given force constants (14 atoms): 2 s on 4 vCPUs (AMD EPYC).", "Together these used 11 vCPU-hours."]}}